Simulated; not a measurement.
{"formula": "CsMnMo2O8", "space_group": "C2/m", "property": "band gap", "method": {"name": "HSE06, without phonons or spin–orbit coupling", "program": "dft", "known_error": "In our tests on 44 magnetic insulators of 3d metals, HSE06 missed the measured gap, mostly an edge of absorption, by 0.7 eV on average, and was usually too wide."}, "notes": ["Whether the gap is direct is judged in the zone of the magnetic cell, which is twice as large as the crystal's primitive cell and folds its bands.", "Excitations within a partly filled d shell can absorb light far below this gap.", "The remaining notes are on the crystal's structure and ground state.", "r²SCAN+U can choose the wrong magnetic order, or give one to a crystal that really has none."], "structure": {"cell": {"a": 9.614, "b": 5.667, "c": 8.423, "beta": 91.5}, "sites": [["Cs", "2a", 0, 0, 0], ["Mn", "2c", 0, 0, 0.5], ["Mo", "4i", 0.3668, 0, 0.6887], ["O", "4i", 0.2198, 0, 0.5646], ["O", "4i", 0.3202, 0, 0.8853], ["O", "8j", 0.0297, 0.2387, 0.3423]], "relaxed_in": "r²SCAN+U (U = 1.7 eV on Mn and 2.7 eV on Mo)", "starting_structure": "a calculated one from the Open Quantum Materials Database"}, "values": {"band_gap_eV": 3.15, "gap_type": "direct", "least_direct_gap_eV": 3.15, "sizes_of_the_largest_moments_within_atomic_spheres_μB": {"Mn": 3.33}}, "ground_state": {"method": "r²SCAN+U", "program": "dft", "energy_above_hull_meV_per_atom": 4, "band_gap_eV": 1.72, "magnetic_order": "antiferromagnetic"}, "run_times": {"this_property": ["HSE06 single point (24 atoms, 16 k-points, spin-polarised): 45 s on 32 vCPUs (Intel Xeon)."]}}